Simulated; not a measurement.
{"formula": "YCoF6", "space_group": "C2", "property": "band gap and magnetic moments under pressure", "method": {"name": "r²SCAN+U (U = 2.3 eV on Co), from cells of slightly less and more volume with the shape and atoms relaxed, at 0 K", "program": "dft", "known_error": "In our tests of r²SCAN on nine mostly stiff crystals without moments, the gap's dE/d ln V was on average 1.0 eV from the measured one and its dE/dP 7 meV per GPa, though a soft crystal's error per GPa can be many times that, and those tests say nothing of a magnet's slopes."}, "notes": ["The remaining notes are on the crystal's structure and ground state.", "In our tests on five chlorides and bromides, the gap in r²SCAN with a U was up to 1.5 eV too narrow. We have tested no fluoride, whose gap may be several eV too narrow.", "r²SCAN+U can choose the wrong magnetic order, or give one to a crystal that really has none.", "With a U, an order of the d orbitals can distort a crystal far more than it really does."], "caution": "Some of these results are doubtful; see the notes after them.", "values": {"gap_slope_with_pressure_meV_per_GPa": null, "gap_slope_with_log_volume_eV": null, "least_direct_gap_slope_with_log_volume_eV": null, "log_moment_slope_with_log_volume": 0.0, "hydrostatic_bulk_modulus_GPa": 42.5}, "structure": {"cell": {"a": 5.166, "b": 8.736, "c": 4.914, "beta": 90.02}, "sites": [["Y", "2a", 0, 0, 0], ["Co", "2b", 0, 0.3366, 0.5], ["F", "4c", 0.1414, 0.182, 0.7312], ["F", "4c", 0.1612, 0.4813, 0.7326], ["F", "4c", 0.199, 0.84, 0.7352]], "relaxed_in": "r²SCAN+U (U = 2.3 eV on Co)", "starting_structure": "a calculated one from the Alexandria database"}, "ground_state": {"method": "r²SCAN+U", "program": "dft", "energy_above_hull_meV_per_atom": 68, "band_gap_eV": 2.51, "magnetic_order": "antiferromagnetic"}, "notes_on_the_results": {"notes": ["With 2% less and more volume (steps of 0.02 in ln V), and the shape and atoms relaxed, in the same magnetic order, the pressure changes by +0.91 and −0.80 GPa, which is a bulk modulus of 42.5 GPa. Each 1% of volume changes a by 0.46%, b by 0.48% and c by 0.06%, and the angles too.", "The r²SCAN+U gap changes by +2 meV when squeezed and by +26 meV when stretched. Those make no single slope. The squeezed side alone gives a dE/d ln V of −0.08 eV and the stretched side 1.30, and neither counts as a result.", "The least direct gap changes by −3 meV when squeezed and by +32 meV when stretched. Those make no single slope. The squeezed side alone gives a dE/d ln V of 0.15 eV and the stretched side 1.58, and neither counts as a result.", "The integral of the spin density's size, which is 0.51 μB per atom, changes by 0.00% when squeezed and by +0.01% when stretched, so d ln m/d ln V is 0.00.", "The remaining notes are on the crystal's structure and ground state.", "The crystal's relaxation began in space group P312 with 8 atoms in the primitive cell, and didn't keep that symmetry."]}, "run_times": {"this_property": ["r²SCAN+U relaxation in a fixed cell, 11 runs (16 atoms, 168 k-points, spin-polarised): from 50 s (1 step) to 2.6 min (7 steps) on 16 vCPUs (AMD EPYC), summing to 20 min.", "r²SCAN+U single point with band energies, 3 runs (16 atoms, 168 k-points, bands at 52 k-points, spin-polarised): 37 to 45 s each on 16 vCPUs (AMD EPYC), summing to 2.1 min.", "Together these used 6.0 vCPU-hours."]}}